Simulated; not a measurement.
{"formula": "YMg2Au2Ga2", "space_group": "R-3m", "property": "electric field gradients and quadrupole couplings", "method": {"name": "r²SCAN", "program": "dft", "known_error": "These runs use's own PAW data, which differ from the ground state's."}, "notes": ["The gradients are for atoms at rest. Vzz is the tensor's principal value of largest size. A coupling is the size of eQVzz/h, for the isotope's tabulated quadrupole moment Q (Stone, IAEA, INDC(NDS)-0833, 2021).", "Spin–orbit coupling is left out, which can move the gradients at and beside Au. In our tests it moved some heavy elements' by next to nothing, and Bi's in Bi₂Se₃ by over half."], "caution": "Some of these results are doubtful; see the notes after them.", "values": {"sites": {"Y": {"Vzz_1e21_V_per_m2": 0.5, "asymmetry": 0.0}, "Mg": {"Vzz_1e21_V_per_m2": -0.43, "asymmetry": 0.0, "isotope": "25Mg", "quadrupole_coupling_size_MHz": 2.07, "highest_NQR_line_MHz": 0.622}, "Au": {"Vzz_1e21_V_per_m2": 11.6, "asymmetry": 0.0, "Vzz_axis": "along c (towards a neighbouring Mg)", "isotope": "197Au", "quadrupole_coupling_size_MHz": 154, "highest_NQR_line_MHz": 76.9}, "Ga": {"Vzz_1e21_V_per_m2": 11.7, "asymmetry": 0.0, "isotope": "69Ga", "quadrupole_coupling_size_MHz": 48.4, "highest_NQR_line_MHz": 24.2}}}, "structure": {"cell": {"a": 4.431, "c": 24.609}, "sites": [["Y", "3a", 0, 0, 0], ["Mg", "6c", 0, 0, 0.1338], ["Au", "6c", 0, 0, 0.2489], ["Ga", "6c", 0, 0, 0.4041]], "relaxed_in": "r²SCAN", "starting_structure": "a calculated one from the Alexandria database"}, "ground_state": {"method": "r²SCAN", "program": "dft", "energy_above_hull_meV_per_atom": 63, "magnetic_order": "none"}, "notes_on_the_results": {"notes": ["At Au, a coarser mesh of k-points changes the gradient by 6%.", "By Löwdin's projections in the DFT code, Au's d orbitals hold 9.63 electrons, and dxy + dx²−y² − (dxz + dyz)/2 − dz² is −0.05, with z along the axis of Vzz. These counts move charge from anions to cations, so they compare only between sites with like neighbours, and to about 0.03 electron. A positive imbalance makes Vzz more positive, but uneven p orbitals, which aren't counted, often outweigh it.", "The gradient at Au is less sure than the known error says. Those of linear gold(I) were 11 to 38% too small, and those of square-planar gold(III) up to 1.9 mm/s off, most of all where the measured one is near zero.", "At Y, Mg and Ga, a coarser mesh of k-points may change the gradient by up to a quarter, or by 0.04 × 10²¹ V/m² where it is small."]}, "run_times": {"this_property": ["r²SCAN single point with electric field gradients (7 atoms, 3,200 k-points): 1.7 min on 4 vCPUs (Intel Xeon).", "r²SCAN single point with electric field gradients on a coarser k-mesh as a check (7 atoms, 1,372 k-points): 38 s on 4 vCPUs (Intel Xeon).", "r²SCAN single point (7 atoms, 722 k-points): 19 s on 4 vCPUs (AMD EPYC).", "Together these used 11 vCPU-minutes."]}}